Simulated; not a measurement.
{"material": "amorphous Ta₇₅Al₁₄Zr₁₁ oxide", "family": "amorphous high-κ oxides", "design": {"base": "Ta", "second": "Al", "second_percent": 14, "third": "Zr", "third_percent": 11, "fourth": null, "fourth_percent": 0, "nitrogen": 0}, "nominal_atomic_percent": {"Al": 4.24, "O": 69.74, "Ta": 22.69, "Zr": 3.33}, "method": "One cell of this glass, which learned potentials quenched from the melt and DFT then relaxed. One cell's values scatter about the glass's. Springs kept the hot anions from pairing. So fast a quench leaves more disorder than a real glass has, and the composition may really crystallise or unmix. VASP then calculated the cells in r²SCAN+rVV10 at one k-point, without spin. A cell counts as relaxed if no force is over 0.15 eV/Å. A learned potential proposes how the ions follow a strain or a field, and directions in which it slides are pinned. That can leave one cell's modulus a fifth too high. The moduli are Voigt's averages, an upper bound. Neighbours are counted within 1.32 times the cation's usual distance to its three nearest anions, and their means are over the cations. The mean bond length averages each kind of bond's median. The formation energy is from the elements' crystals and molecules, whose runs had their own cutoff and k-meshes, with no correction. The electrons' responses are plain r²SCAN's. The spectrum is of independent electrons on a finer mesh, with the empty bands raised by HSE06's shift. Tauc's line is fitted where α is 30,000 to 200,000 per cm, and no gap is given where it ends well below the cells' lowest transitions. The index is at 633 nm, from ε∞ in a finite field, with that spectrum's dispersion.", "check_against_measurements": {"summary": "Against measurements on dense films and bulk glasses of oxides and oxynitrides, this method's mean error, and its root-mean-square error in a change, were: density 1% low and 5% (45 cases); Young's modulus 18% low and 21% (29 cases); index 1% high and 3% (34 cases); dielectric constant κ 3% low and 37% (76 cases); Tauc gap 13% low and 23% (31 cases, and 1 with no value). Over amorphous materials of all sorts, they were 1% high and 2% for 50 bond lengths, and 1% high and 13% for 53 coordination numbers. No formation energy or thermal conductivity was compared.", "properties": {"density": {"bar": "met", "least_change_taken_as_resolved": "12%"}, "Young's modulus": {"bar": "missed, with an error in a change of 21% (23% among films), against a bar of 11% and 64% for predicting no change", "least_change_taken_as_resolved": "26%"}, "refractive index": {"bar": "missed, with an error in a change of 4.1% among films, against a bar of 3.5% and 19% for predicting no change", "least_change_taken_as_resolved": "7%"}, "dielectric constant κ": {"bar": "missed, with an error in a change of 37% (45% among films), against a bar of 15% and 90% for predicting no change", "least_change_taken_as_resolved": "57%"}, "Tauc gap": {"bar": "missed, with an error in a change of 23%, against a bar of 9% and 39% for predicting no change", "least_change_taken_as_resolved": "26%"}, "mean bond length": {"bar": "missed, with an error in a change of 2.7% among films, against a bar of 2% and 22% for predicting no change", "least_change_taken_as_resolved": "4%"}, "mean coordination number": {"bar": "missed, with an error in a change of 13% (15% among films), against a bar of 10% and 69% for predicting no change", "least_change_taken_as_resolved": "17%"}}}, "atoms_in_the_cell": {"Al": 5, "O": 71, "Ta": 23, "Zr": 3}, "density_g_per_cm3": 6.565, "youngs_modulus_gpa": 74.486, "mean_coordination": 5.258, "mean_bond_length_angstrom": 1.931, "formation_energy_ev_per_atom": -3.101, "static_dielectric_constant": 15.418, "refractive_index": 2.004, "tauc_gap_ev": 4.757, "bulk_modulus_gpa": 60.86, "shear_modulus_gpa": 28.736, "electronic_dielectric_constant": 3.867, "hse06_gap_between_levels_at_gamma_ev": 4.621, "failures": [], "structure_from_the_learned_potential": {"cubic_cell_side_angstrom": 11.336, "positions_angstrom": {"Al": [[6.796, 8.228, 4.206], [1.713, 3.926, 9.991], [4.338, 0.666, 2.805], [11.111, 7.58, 5.978], [0.732, 10.726, 5.621]], "O": [[11.093, 2.309, 6.596], [3.256, 7.239, 9.423], [8.66, 0.251, 2.748], [3.8, 2.242, 3.531], [10.086, 8.056, 1.749], [2.65, 7.893, 3.078], [10.529, 0.228, 5.275], [0.789, 6.755, 1.731], [5.586, 1.062, 6.425], [10.682, 10.965, 9.902], [4.323, 10.606, 8.941], [5.112, 3.274, 0.751], [7.725, 9.559, 4.957], [1.322, 3.823, 0.362], [10.21, 4.613, 7.875], [1.392, 1.194, 2.772], [8.319, 0.739, 11.277], [6.84, 0.096, 8.707], [8.171, 0.935, 5.496], [5.445, 3.911, 6.073], [1.755, 0.942, 5.365], [1.055, 3.848, 3.424], [0.943, 5.484, 9.597], [0.877, 6.803, 7.219], [5.982, 8.184, 9.988], [9.361, 1.792, 8.734], [9.617, 10.827, 7.579], [4.915, 7.148, 1.303], [7.479, 5.492, 7.988], [1.067, 2.619, 8.993], [2.862, 5.335, 1.951], [5.45, 4.936, 2.949], [8.254, 2.943, 6.87], [0.938, 0.005, 7.471], [6.768, 2.713, 4.089], [5.922, 1.143, 2.214], [3.644, 9.041, 11.221], [10.288, 4.82, 1.491], [10.49, 8.133, 8.94], [5.169, 5.523, 10.413], [7.865, 6.384, 0.651], [4.213, 10.676, 3.944], [9.631, 6.942, 6.655], [9.452, 5.688, 10.056], [2.315, 3.337, 5.99], [6.676, 7.244, 5.736], [8.162, 9.402, 0.182], [4.678, 1.491, 10.219], [7.739, 8.6, 8.216], [3.496, 5.914, 7.333], [7.0, 9.314, 2.454], [4.99, 7.975, 3.942], [10.32, 9.486, 3.711], [9.711, 3.241, 10.686], [1.594, 9.094, 8.591], [3.475, 5.621, 4.596], [0.017, 9.247, 6.435], [2.056, 0.052, 10.675], [3.372, 1.549, 7.728], [5.984, 2.836, 8.54], [3.398, 0.227, 1.392], [0.926, 9.83, 1.635], [11.192, 1.213, 0.632], [7.76, 3.675, 1.695], [7.308, 3.996, 10.45], [0.207, 7.203, 4.366], [3.3, 8.588, 6.28], [7.864, 7.165, 3.283], [5.829, 10.642, 11.283], [3.42, 3.841, 9.675], [1.575, 9.73, 4.363]], "Ta": [[4.108, 6.363, 2.806], [4.622, 7.293, 10.749], [6.107, 3.278, 2.36], [1.376, 0.176, 1.096], [3.405, 9.075, 4.414], [5.183, 3.584, 10.202], [6.701, 2.413, 5.891], [9.045, 10.701, 4.316], [1.56, 1.81, 7.391], [0.4, 8.292, 2.844], [7.813, 7.096, 7.14], [3.728, 4.637, 6.08], [9.573, 1.254, 6.824], [8.76, 4.714, 0.364], [5.172, 0.973, 8.402], [3.928, 10.806, 10.787], [2.012, 2.324, 4.086], [0.882, 4.874, 1.803], [8.266, 7.937, 1.638], [11.09, 9.839, 8.424], [9.892, 1.302, 10.574], [10.785, 6.122, 8.757], [2.501, 7.682, 7.787]], "Zr": [[7.187, 9.774, 9.768], [7.227, 11.04, 1.411], [8.516, 3.854, 8.758]]}}, "structure_relaxed_by_dft": {"cubic_cell_side_angstrom": 11.301, "positions_angstrom": {"Al": [[6.771, 8.196, 4.201], [1.729, 3.903, 9.962], [4.308, 0.68, 2.8], [11.088, 7.536, 5.957], [0.733, 10.689, 5.6]], "O": [[11.066, 2.328, 6.549], [3.245, 7.241, 9.416], [8.62, 0.259, 2.763], [3.787, 2.258, 3.518], [10.059, 7.99, 1.743], [2.645, 7.867, 3.058], [10.495, 0.223, 5.248], [0.803, 6.74, 1.676], [5.548, 1.051, 6.379], [10.655, 10.935, 9.883], [4.303, 10.561, 8.893], [5.087, 3.263, 0.741], [7.699, 9.497, 5.001], [1.335, 3.779, 0.363], [10.183, 4.606, 7.867], [1.397, 1.181, 2.771], [8.283, 0.698, 11.211], [6.836, 0.092, 8.644], [8.129, 0.912, 5.497], [5.422, 3.926, 6.062], [1.769, 0.922, 5.353], [1.052, 3.86, 3.422], [0.972, 5.472, 9.596], [0.873, 6.782, 7.213], [5.986, 8.176, 9.941], [9.338, 1.786, 8.699], [9.572, 10.782, 7.554], [4.962, 7.154, 1.317], [7.463, 5.486, 7.987], [1.043, 2.611, 8.974], [2.876, 5.325, 1.906], [5.441, 4.92, 2.952], [8.263, 2.945, 6.827], [0.913, 0.012, 7.443], [6.735, 2.699, 4.094], [5.894, 1.136, 2.21], [3.645, 9.03, 11.218], [10.26, 4.793, 1.509], [10.442, 8.1, 8.923], [5.15, 5.514, 10.388], [7.791, 6.338, 0.655], [4.2, 10.662, 3.935], [9.592, 6.92, 6.606], [9.43, 5.694, 10.062], [2.289, 3.331, 5.981], [6.62, 7.186, 5.718], [8.135, 9.357, 0.213], [4.68, 1.48, 10.173], [7.733, 8.593, 8.172], [3.474, 5.915, 7.324], [6.978, 9.278, 2.479], [4.971, 7.953, 3.935], [10.27, 9.433, 3.694], [9.662, 3.238, 10.652], [1.584, 9.092, 8.587], [3.441, 5.617, 4.572], [0.024, 9.208, 6.409], [2.045, 0.072, 10.626], [3.361, 1.553, 7.703], [6.005, 2.812, 8.472], [3.389, 0.244, 1.375], [0.915, 9.791, 1.61], [11.136, 1.227, 0.656], [7.744, 3.625, 1.698], [7.266, 3.97, 10.422], [0.232, 7.157, 4.343], [3.283, 8.587, 6.269], [7.845, 7.124, 3.293], [5.828, 10.621, 11.234], [3.423, 3.824, 9.605], [1.551, 9.698, 4.323]], "Ta": [[4.11, 6.349, 2.793], [4.627, 7.301, 10.731], [6.078, 3.253, 2.359], [1.363, 0.183, 1.088], [3.392, 9.055, 4.398], [5.195, 3.581, 10.161], [6.669, 2.427, 5.899], [8.997, 10.651, 4.324], [1.548, 1.818, 7.358], [0.402, 8.265, 2.828], [7.784, 7.08, 7.106], [3.703, 4.641, 6.069], [9.549, 1.257, 6.793], [8.737, 4.696, 0.388], [5.156, 0.95, 8.344], [3.919, 10.797, 10.747], [1.998, 2.329, 4.087], [0.899, 4.866, 1.788], [8.232, 7.889, 1.639], [11.046, 9.806, 8.397], [9.864, 1.3, 10.539], [10.766, 6.106, 8.767], [2.496, 7.677, 7.778]], "Zr": [[7.208, 9.761, 9.726], [7.208, 10.998, 1.416], [8.481, 3.849, 8.731]]}}, "run_times": ["melt and quench on the learned potential PET-MAD-S 1.6 (with VASP's single points, to correct its pressure), 6 runs (96 to 103 atoms): 3,680 to 10,828 s each on 4 vCPUs (AMD EPYC, Intel Xeon).", "r²SCAN+rVV10 relaxation in VASP, 6 runs (96 to 103 atoms): 229 to 1,781 s each on 16 vCPUs (AMD EPYC, Intel Xeon).", "r²SCAN response to a field in VASP, 4 runs (96 to 103 atoms): 1,005 to 2,879 s each on 16 vCPUs (AMD EPYC, Intel Xeon).", "r²SCAN+rVV10 force constants in VASP, 4 runs (96 to 103 atoms): 428 to 870 s each on 16 vCPUs (AMD EPYC, Intel Xeon).", "r²SCAN+rVV10 elastic constants in VASP, 6 runs (96 to 103 atoms): 802 to 1,560 s each on 16 vCPUs (AMD EPYC, Intel Xeon).", "HSE06 levels in VASP, 4 runs (96 to 103 atoms): 93 to 323 s each on 16 vCPUs (AMD EPYC).", "r²SCAN optical spectrum in VASP, 4 runs (96 to 103 atoms): 349 to 795 s each on 16 vCPUs (AMD EPYC, Intel Xeon).", "r²SCAN response to a field in VASP (again, by damped steps, as the Born charges had missed their sum rule) (103 atoms): 2,183 s on 16 vCPUs (AMD EPYC)."]}